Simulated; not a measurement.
{"formula": "WPd14Cu", "space_group": "P4/mmm", "property": "optical response and colour of a metal", "method": {"name": "r²SCAN", "program": "dft", "known_error": "In our tests on 21 metals, its reflectance near 633 nm missed the measured one by 4 percentage points in the median, but by 19 to 28 in copper, TiN and AuAl₂, and in an earlier test by 38 in VN."}, "notes": ["The spectrum is that of independent particles, without local fields or spin–orbit coupling. The free electrons' damping isn't calculated, but taken as 0.1 eV. The transitions between bands are smeared by 0.1 eV, and their lifetimes, which would smooth peaks and dips, are left out.", "A reflectance is a flat surface's at normal incidence, and the colour is that of its mirror reflection in daylight. They and ε are means over polarisations. The film is free-standing and has that mean ε, and the sunlight is AM1.5G. The sphere is far smaller than the wavelength, and a value for a range is a mean over photon energy.", "The lowest plasmon is taken as the first energy at which ε₁ rises through zero with an ε₂ under 2, or under 5 if that zero is sharp. The strongest peak of energy loss can lie far higher. Over 8 eV ε₁ often grazes zero, so the plasmon can be many eV wide, and another zero could have counted. Its energy hasn't been tested against measurement."], "structure": {"cell": {"a": 5.543, "c": 7.671}, "sites": [["W", "1a", 0, 0, 0], ["Pd", "1b", 0, 0, 0.5], ["Pd", "1d", 0.5, 0.5, 0.5], ["Pd", "2e", 0, 0.5, 0.5], ["Pd", "2f", 0, 0.5, 0], ["Pd", "8r", 0.2482, 0.2482, 0.2404], ["Cu", "1c", 0.5, 0.5, 0]], "relaxed_in": "r²SCAN", "starting_structure": "a calculated one from the Alexandria database"}, "values": {"unscreened_plasma_energy_of_free_electrons_eV": 3.88, "least_unscreened_plasma_energy_over_polarisations_eV": 3.33, "polarisation_of_plasmon_and_onset": "across c", "lowest_plasmon_eV": 8.12, "interband_onset_eV": null, "reflectance_percent": {"450 nm": 64, "550 nm": 69, "633 nm": 72, "650 nm": 72}, "permittivity_at_633_nm": {"ε1": -17, "ε2": 25}, "interband_ε2": {"0.5 eV": 108, "0.75 eV": 87, "1 eV": 72, "1.25 eV": 59, "1.5 eV": 42, "2 eV": 24, "3 eV": 14, "5 eV": 5.6}, "plasmonic_quality_−ε1/ε2_at_633_nm": 0.69, "colour_CIELAB": {"L*": 87, "a*": 0, "b*": 4, "C*": 4}, "sunlight_absorbed_by_an_opaque_piece_percent": 28, "daylight_through_a_10_nm_film_percent": 18, "width_of_hyperbolic_range_eV": 0.0, "absorption_of_a_small_sphere_in_water_um2_per_um3": {"400 to 700 nm": 13, "700 to 1350 nm": 2.6}, "mean_interband_ε2_from_800_to_2500_nm": 72}, "ground_state": {"method": "r²SCAN", "program": "dft", "energy_above_hull_meV_per_atom": 17, "magnetic_order": "none"}, "notes_on_the_results": {"notes": ["The free electrons' plasma energy is 3.88 eV (4.1 across c and 3.3 along c). The plasmon is given for light polarised across c, where the crystal conducts best. With the transitions between bands, the lowest plasmon lies at 8.12 eV, where that polarisation's ε₁ rises through zero and ε₂, with the free electrons' part, is 1.8.", "For light polarised across c, the ε₂ of the transitions between bands is already over 1 at 0.3 eV, the lowest energy that is looked at, so no onset is given. A clear window, in which it stays under 1 just above the plasmon, is looked for only where the plasmon lies under 5 eV.", "The absorption of a small sphere of it in water has no strong, clear peak between 0.5 and 5 eV, but rises to 96 μm² per μm³ by 5 eV. The sphere's plasmon needs ε₁ near −3.5 and a small ε₂."]}, "run_times": {"this_property": ["r²SCAN single point with independent-particle optics (16 atoms, 256 k-points, 292 bands, k·p interpolation between the k-points): 8.4 min on 4 vCPUs (Intel Xeon)."]}}